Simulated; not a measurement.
{"formula": "Sc4Ag3Zn2", "space_group": "C2/m", "property": "a calculation that gave no result", "of": {"calculation": "magnetocrystalline anisotropy", "settings": {"functional": "r2SCAN", "self-consistent": false}}, "method": {"name": "magnetocrystalline anisotropy, for the crystal as relaxed in r²SCAN", "program": "dft"}, "caution": "The crystal's structure or ground state is in some doubt; see the notes after the results.", "structure": {"cell": {"a": 8.238, "b": 4.766, "c": 8.679, "beta": 89.79}, "sites": [["Sc", "4i", -0.001, 0, 0.3266], ["Sc", "4i", 0.333, 0, 0.1089], ["Ag", "2a", 0, 0, 0], ["Ag", "4i", 0.3332, 0, 0.4503], ["Zn", "4i", 0.3344, 0, 0.7681]], "relaxed_in": "r²SCAN", "starting_structure": "a calculated one from the Alexandria database"}, "ground_state": {"method": "r²SCAN", "program": "dft", "energy_above_hull_meV_per_atom": 92, "magnetic_order": "ferromagnetic", "kind_of_order_is_decided_in_this_method": false}, "notes_on_the_results": {"notes": ["The anisotropy is not settled, since the spins' response to spin–orbit coupling could not be solved.", "The remaining notes are on the crystal's structure and ground state.", "The crystal's structure is within 0.1 Å of space group P-3m1.", "The magnetic order is undecided, since the lowest states are too close to rank with confidence. DFT often gives a metal weak moments that the real one lacks, so this one's may not be real."]}, "run_times": {"this_calculation": ["r²SCAN single point with force-theorem magnetic anisotropy, stopped by an error (9 atoms, 256 k-points, spin-polarised): 60 s on 16 vCPUs (Intel Xeon)."]}}